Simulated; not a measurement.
{"formula": "RbSn2Br5", "space_group": "I4/mcm", "property": "point defect", "of": {"defect": "Br vacancy", "site": ["Br", "16l", 0.1605, 0.6605, 0.364]}, "method": {"name": "r²SCAN+rVV10 supercell at one k-point, searched from several starting structures in PBEsol, corrected for its size, and set against HSE06's band edges", "program": "VASP 6.6.1, with our DFT code for the band edges and the permittivity, and pydefect 0.10.1 for the correction", "known_error": "Seven anion vacancies' levels were 0.6 eV from measured ones on average; formation energies were 0.5 eV off for Schottky and Frenkel pairs, nearly all in halides, and a like calculation of neutral oxygen vacancies was 0.8 eV off."}, "notes": ["The remaining notes are on the crystal's structure and ground state.", "The gap of a halide in r²SCAN+rVV10 is typically 25 to 35% too narrow, by our tests."], "caution": "Some of these results are doubtful; see the notes after them.", "structure": {"cell": {"a": 8.355, "c": 14.604}, "sites": [["Rb", "4a", 0, 0, 0.25], ["Sn", "8h", 0.1777, 0.6777, 0], ["Br", "4c", 0, 0, 0], ["Br", "16l", 0.1605, 0.6605, 0.364]], "relaxed_in": "r²SCAN+rVV10", "starting_structure": "a calculated one from the Materials Project"}, "values": {"host_band_gap_eV": 3.03, "stable_charges": [1, 0, -1], "transition_levels": [{"charges": "+1/0", "above_valence_band_eV": 2.4, "below_conduction_band_eV": 0.63, "kind": "electron localised at the defect"}, {"charges": "0/-1", "above_valence_band_eV": null, "below_conduction_band_eV": null}], "formation_energy_with_fermi_level_at_valence_band_top_eV": {"+1": -1.24, "0": 1.16, "-1": 3.87}, "formation_energy_with_fermi_level_in_mid_gap_eV": 0.28, "growth_for_these_energies": {"favours_the_defect": "most", "chemical_potentials_from_elements_at_0_K_eV": {"Br": -1.32}, "in_equilibrium_with": ["elemental Sn", "solid RbSnBr₃ from the Materials Project"]}, "opposite_growth": {"chemical_potentials_from_elements_at_0_K_eV": {"Br": -1.08}, "in_equilibrium_with": ["Br₂ gas at 1000 K and 1 bar"], "adds_to_formation_energy_eV": 0.23}, "unpaired_electrons": {"+1": 0, "0": 1, "-1": 0}, "capture_of_a_carrier": {"charge_before": 0, "captures": "hole", "zero_phonon_line_eV": 2.4, "relaxation_energy_eV": 2.08, "mean_phonon_energy_meV": 7, "huang_rhys_factor": 308.3, "classical_barrier_to_nonradiative_capture_eV": 0.01, "emission_peak_if_radiative_eV": null, "emission_width_at_300_K_eV": null}}, "ground_state": {"method": "r²SCAN+rVV10", "program": "our DFT code", "energy_above_hull_meV_per_atom": 0, "magnetic_order": "none"}, "notes_on_the_results": {"notes": ["Charges from +1 to −1 were calculated, in a supercell of 64 atoms whose images lie 11.8 Å apart. There, at one mean-value k-point, away from Γ, VASP relaxed nine defect structures with PBEsol, and then, with r²SCAN+rVV10, the best at each charge that the defect held. A relaxation stops, often at its first step in the second functional, once it is predicted to gain under 4 meV more in the first or 8 meV in the second, and that gain is counted. One that runs out of steps may have up to 50 meV left. The size correction (after Kumagai and Oba) uses a static permittivity taken as 7 to 179 by axis. In our DFT code's perturbation theory with r²SCAN a polar vibration is too near zero in frequency to fix the permittivity, and that vibration is taken as real and very soft. Of two sites it is on the one that is lowest at a charge of +1, by 0.14 eV in PBEsol. Its other charges were started only there, and on another site its levels may differ.", "Aligned by the mean electrostatic potential, HSE06's valence-band top lies 0.29 eV below r²SCAN+rVV10's, and its conduction-band bottom 0.20 eV above r²SCAN+rVV10's, whose gap is 2.54 eV with the supercell's settings. These values leave out spin–orbit coupling, which narrows the ground state's gap by 0.06 eV. Unless it is said below, a deep level stays put while those edges move, so its depth changes by that edge's shift.", "At the level (+1/0) the electron is localised on a pair of Sn that were 3.95 Å apart. Its energy is taken from the orbital that it fills, in the distorted cell with that orbital empty, since r²SCAN would spread it out, and moves with the conduction-band bottom from r²SCAN to HSE06. The level (0/−1) isn't settled, since if the localised electron comes out too deep, it comes out too near the conduction band. The crossing (+1/−1) doesn't depend on that, and lies 2.55 eV above the valence-band top.", "At a charge of +1, its nearest Sn (at first 2.76 Å away) moves about 0.6 Å outwards. At a charge of −1, its nearest Sn (at first 2.76 Å away) moves about 0.75 Å inwards. At a charge of 0 the defect has the localised electron. It is shared by two Sn, which close from 3.95 to 3.15 Å and hold 46% and 21% of its orbital.", "At a charge of 0 the defect can capture a hole from the valence-band top, which frees 2.40 eV. The atoms then move, by 21.4 amu^½ Å in mass-weighted distance, and give 2.08 eV to phonons, so the emission peaks at 0.32 eV. Of that relaxation, 0.35 eV is the correction for the cell's size, mostly for the ions' polarisation beyond it. The motion and its forces are only those within the cell. By the forces that set off that motion, the phonons' mean energy is 7 meV, and so the Huang–Rhys factor is 308. That makes the band 0.28 eV wide at half its height in the cold, and 0.78 eV at 300 K. The two states' parabolas cross 0.01 eV up, which is the classical barrier to capture without light. Any error in HSE06's gap passes into these energies. Stiff modes rule the phonons' mean energy, so the Huang–Rhys factor is a lower bound. By these energies so much of what the capture frees goes to phonons that it would hardly give light, so its peak and width are only for information. In our tests in GaN, this method's emission peaks were 0.15 to 0.9 eV too low.", "Whether the perfect crystal traps an electron as deeply isn't known.", "These numbers aren't settled, and are only for information. Counted from the valence-band top, the runs put the level (0/−1) at 2.71 eV.", "Br₂ is taken as no richer than at 1000 K and 1 bar, and all else is at 0 K. With the Fermi level less than 1.24 eV above the valence-band top its energy is below zero, so it would form until it had pushed the Fermi level back.", "The charge 0 is stable by only 0.15 eV, which is within this method's error, so it may not be stable at all. HSE06 often makes so wide a gap too narrow, by a few tenths of an eV or, in the widest, by over 2 eV, so levels may lie further from one edge or both than is given, and one just inside the true gap may be missed. The edges' error also passes into the formation energies of charged states, and of those with a shallow or localised carrier."]}, "run_times": {"this_property": ["Our DFT code, r²SCAN single point, 2 runs (16 atoms): 10 s (16 k-points) and 15 s (75 k-points) on 4 vCPUs (AMD EPYC).", "Our DFT code, r²SCAN single point with band energies (16 atoms, 16 k-points, bands at 38 k-points): 8 s on 16 vCPUs (AMD EPYC).", "Our DFT code, r²SCAN single point with band energies, 4 runs (16 atoms, 16 k-points): from 12 s to 17 s (both of those: bands at 15 k-points) on 4 vCPUs (AMD EPYC), summing to 58 s.", "Our DFT code, HSE06 single point with band energies (16 atoms, 16 k-points, bands at 2 k-points): 84 s on 16 vCPUs (AMD EPYC).", "Our DFT code, r²SCAN single point with band energies (16 atoms, 75 k-points, bands at 4 k-points): 13 s on 4 vCPUs (AMD EPYC).", "Our DFT code, r²SCAN DFPT Γ-point phonons, permittivity and Born charges with their ground state (16 atoms, 32 k-points, further k-points of its own for the field's response): 45 s on 16 vCPUs (Intel Xeon).", "pydefect, finite-size charge corrections, 15 runs: 2 to 6 s each on 4 vCPUs (AMD EPYC), summing to 54 s.", "Its runs, timed or not, include those on the perfect crystal, and any on an element, but not those behind its hull of competing phases."]}}